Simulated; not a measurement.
{"material": "amorphous Co₄₇Fe₃₄B₁₉", "nominal_atomic_percent": {"B": 19.0, "Co": 47.0, "Fe": 34.0}, "how_its_cells_were_made": "The learned potential PET-OMat-S 1.0 cooled 4 melts of about 100 atoms (starting temperature 2400 to 2700 K) at 67 to 75 K/ps, with its pressure corrected to DFT's, to 45% of their starting temperature, and then to 300 K in a few ps. VASP, in r²SCAN at one k-point, with collinear spin from a ferromagnetic start, then relaxed each glass's atoms and volume at 0 K. So fast a quench leaves more disorder than a real glass has, and the composition may really crystallise or unmix.", "cell": "Number 3 of 4. One cell's values scatter about the glass's.", "atoms_in_the_cell": {"B": 19, "Co": 47, "Fe": 34}, "structure": {"method": "A learned potential's quench, relaxed in r²SCAN by VASP.", "cubic_cell_side_angstrom": 10.066, "positions_angstrom": {"B": [[6.99, 3.46, 9.31], [4.84, 4.92, 5.78], [3.71, 6.99, 7.74], [0.97, 8.45, 8.69], [4.08, 2.64, 0.43], [6.06, 7.86, 2.5], [8.33, 0.07, 8.19], [0.87, 8.44, 5.05], [4.65, 1.51, 3.35], [2.65, 8.52, 1.34], [8.36, 1.35, 4.62], [0.28, 6.98, 5.94], [9.7, 0.08, 1.72], [4.87, 8.39, 4.87], [8.22, 5.44, 4.3], [2.95, 0.49, 6.21], [6.26, 6.37, 9.51], [0.42, 3.53, 5.75], [2.93, 1.32, 0.92]], "Co": [[1.27, 8.57, 2.92], [2.02, 0.1, 7.93], [4.21, 6.33, 9.64], [2.96, 9.06, 4.78], [1.09, 0.33, 5.4], [5.08, 0.52, 5.3], [4.04, 5.13, 3.5], [9.33, 9.87, 3.86], [6.98, 7.83, 0.65], [9.19, 4.29, 2.29], [5.54, 2.04, 9.22], [9.5, 1.67, 6.27], [6.93, 4.63, 5.71], [7.91, 9.89, 6.02], [5.26, 4.34, 9.69], [6.88, 4.3, 3.25], [8.63, 3.33, 4.64], [5.82, 3.59, 7.41], [3.1, 2.58, 2.45], [9.07, 8.26, 1.97], [4.71, 8.6, 1.02], [5.37, 8.2, 8.79], [8.9, 1.17, 0.19], [2.95, 4.32, 0.41], [4.12, 0.25, 9.3], [9.29, 7.47, 4.28], [3.91, 6.72, 5.71], [3.94, 7.62, 3.16], [6.21, 8.16, 6.28], [5.61, 6.14, 7.45], [2.66, 2.19, 9.14], [6.18, 0.24, 7.52], [9.17, 4.01, 7.13], [2.73, 4.12, 5.22], [4.99, 3.14, 4.74], [0.89, 2.74, 4.03], [8.82, 6.41, 0.28], [6.91, 2.11, 5.87], [1.17, 3.91, 8.64], [7.23, 8.63, 4.12], [5.34, 9.59, 3.23], [0.23, 6.34, 2.49], [1.17, 0.92, 2.75], [7.12, 2.44, 1.08], [5.07, 1.09, 1.39], [3.2, 0.0, 2.46], [0.1, 5.17, 4.67]], "Fe": [[7.21, 4.85, 0.84], [6.71, 0.01, 9.75], [2.72, 6.43, 1.54], [8.18, 6.62, 6.19], [9.06, 3.67, 9.66], [5.31, 6.08, 1.68], [1.76, 4.52, 2.81], [0.91, 7.61, 0.54], [8.98, 1.96, 2.57], [1.89, 2.44, 6.72], [1.35, 5.29, 6.67], [7.71, 6.54, 2.6], [0.69, 5.11, 0.54], [1.93, 7.84, 6.87], [7.58, 5.21, 8.32], [3.6, 4.49, 7.68], [1.95, 6.66, 4.33], [4.25, 1.83, 7.14], [0.92, 2.59, 0.97], [6.67, 1.74, 3.43], [2.97, 8.33, 9.29], [9.8, 9.01, 7.05], [9.26, 8.99, 9.68], [1.42, 0.0, 0.38], [7.43, 9.93, 1.94], [2.02, 6.19, 8.89], [7.77, 2.08, 8.08], [0.25, 1.55, 8.5], [5.99, 6.43, 4.43], [5.15, 3.54, 2.01], [7.61, 7.97, 8.23], [4.09, 9.03, 6.99], [9.83, 6.56, 8.12], [2.99, 1.66, 4.59]]}}, "density": {"method": "The volume that VASP's r²SCAN gave after the learned potential's quench.", "known_error": "Against 31 measured amorphous metals it was 3% high on average, and its root-mean-square error in a change was 9%.", "g_per_cm3": 7.93}}